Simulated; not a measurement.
{"formula": "CrSnS2", "space_group": "Cm", "property": "magnetic ground state among collinear orders", "method": {"name": "r²SCAN+rVV10", "program": "dft", "known_error": "On metals of V to Ni other than oxides and halides in our tests, it told rightly whether a magnet has a net moment or is an antiferromagnet in 82 of 96, made strong magnets' net moments 14% too large on average, and gave moments to 13 of 22 that have no magnetic order. Its competing phases and elements may have used any of our builds. Put on one zero, their energies agreed within 0.13 meV per atom in nine of ten, but about one magnetic run in fifty ended in another state."}, "notes": ["The moments are spins alone, and a site's is that within a sphere whose radius is about 0.4 of its atom's shortest bond.", "A label such as S1 counts that element's sites, in the structure's order.", "The values with spin–orbit coupling rest on a further run, with no atom moved and the spins started along c. All the others leave it out.", "Plain r²SCAN's moments in the antiferromagnetic metals that we tested were about right where the measured ones are large, but 1 to 2 μB too high where those are about 2 μB or less. Plain r²SCAN also gives moments, small or large, to many metals that have no magnetic order.", "Without a U, r²SCAN+rVV10 can turn an insulating sulfide or selenide with moments into a metal, as r²SCAN did GaV₄S₈ in our tests, though most such metals had no gap in HSE06 either."], "caution": "Some of these results are doubtful; see the notes after them.", "values": {"magnetic_order": "antiferromagnetic", "kind_of_order_is_decided_in_this_method": true, "net_moment_μB_per_formula_unit": 0.0, "site_moments_μB": {"Cr": [2.64, -2.64], "S1": [0.06, -0.06, 0.02, -0.02], "S2": [0.07, -0.07, 0.0]}, "with_spin_orbit": {"sizes_of_spin_moments_μB": {"Cr": 2.64}}, "without_it_on_the_same_k_points": {"sizes_of_spin_moments_μB": {"Cr": 2.64}}, "list_of_orders": [{"order": "the ground state's order (spins opposed in half of the Cr–Cr pairs at 3.45 Å, none at 3.46 Å and all at 7.95 Å)", "energy_meV_per_magnetic_atom": -4.8}, {"order": "spins opposed in half of the Cr–Cr pairs at 3.45 Å, none at 3.46 Å and none at 7.95 Å", "energy_meV_per_magnetic_atom": -2.5}, {"order": "spins opposed in none of the Cr–Cr pairs at 3.45 Å, none at 3.46 Å and all at 7.95 Å", "energy_meV_per_magnetic_atom": -2.1}, {"order": "spins opposed in none of the Cr–Cr pairs at 3.45 Å, none at 3.46 Å and half at 7.95 Å", "energy_meV_per_magnetic_atom": -1.0}, {"order": "parallel spins", "energy_meV_per_magnetic_atom": 0}, {"order": "spins opposed in all of the Cr–Cr pairs at 3.45 Å, none at 3.46 Å and all at 7.95 Å", "energy_meV_per_magnetic_atom": 5.2}]}, "structure": {"cell": {"a": 5.873, "b": 3.452, "c": 8.005, "beta": 96.5}, "sites": [["Cr", "2a", 0, 0, 0], ["Sn", "2a", 0.2603, 0, 0.5018], ["S", "2a", 0.3103, 0, 0.8327], ["S", "2a", 0.6916, 0, 0.1666]], "relaxed_in": "r²SCAN+rVV10", "starting_structure": "a calculated one from the Alexandria database"}, "ground_state": {"method": "r²SCAN+rVV10", "program": "dft", "energy_above_hull_meV_per_atom": 59}, "notes_on_the_results": {"notes": ["By their coarse meshes of k-points, the list's energies can be several meV off.", "Another structure of this formula, one from Alexandria in space group R-3m, lies 25 meV per atom below the crystal.", "Spins are opposed in half of the Cr–Cr pairs at 3.41 Å and in none at 3.45 Å. The spins form (1 0 −1) layers 2.5 Å apart, two up and two down.", "This is the lowest state found from 11 collinear starts. The list's distances and energies, per Cr, are from rougher runs with fewer k-points, on the structure relaxed from parallel spins. With the two compared states relaxed and with the full k-points, this state lies 16.0 meV per Cr below parallel spins. The list leaves out further states, from +1.5 up.", "In its magnetic order, a distortion shifts atoms by up to 0.04 Å, which is averaged out in the structure that is given."]}}